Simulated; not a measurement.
{"formula": "BSe2", "space_group": "P2_1/c", "property": "effective masses", "method": {"name": "r²SCAN+rVV10 without spin–orbit coupling or phonons, as the bare bands' conductivity masses, averaged over each edge's carriers at 300 K", "program": "The DFT code and BoltzTraP2 26.3.1", "known_error": "In our tests against HSE06 with spin–orbit coupling, r²SCAN's mean masses were 8% off for the electrons of 12 semiconductors and 13% off for the holes of nine, which were mostly too light."}, "notes": ["A carrier's mass is the harmonic mean over directions.", "The distance to the next band is the least at one k-point, among the states within 0.1 eV of the edge.", "Coordinates of k are in the reciprocal axes of the conventional cell.", "The remaining notes are on the crystal's structure and ground state.", "The gap in r²SCAN+rVV10 is typically 20 to 30% too narrow, by our tests."], "values": {"electron_mass_mₑ": 2.3, "electron_masses_by_direction_mₑ": {"along b": 0.95, "along a": 4.5, "normal to the ab plane": 39}, "electron_density_of_states_mass_mₑ": 5.5, "effective_density_of_conduction_states_at_300_K_per_cm3": 3.2e+20, "conduction_bottom_at": "zone-boundary point k = (0.5, 0, 0)", "distance_to_the_next_conduction_band_eV": 0.0, "hole_mass_mₑ": 2.7, "hole_masses_by_direction_mₑ": {"along b": 1.3, "at 3° from c": 3.2, "at 3° from the normal to the bc plane": 20}, "hole_density_of_states_mass_mₑ": 3.6, "effective_density_of_valence_states_at_300_K_per_cm3": 1.7e+20, "valence_top_at": "Γ", "distance_to_the_next_valence_band_eV": 0.1}, "structure": {"cell": {"a": 7.234, "b": 11.209, "c": 8.024, "beta": 118.05}, "sites": [["B", "4e", 0.0156, 0.1319, 0.251], ["B", "4e", 0.1819, 0.6343, 0.767], ["Se", "4e", 0.0778, 0.1981, 0.7592], ["Se", "4e", 0.2487, 0.5763, 0.2766], ["Se", "4e", 0.251, 0.0348, 0.2758], ["Se", "4e", 0.4047, 0.7371, 0.7879]], "relaxed_in": "r²SCAN+rVV10", "starting_structure": "a calculated one from the Materials Project"}, "ground_state": {"method": "r²SCAN+rVV10", "program": "dft", "energy_above_hull_meV_per_atom": 0, "magnetic_order": "none"}, "run_times": {"this_property": ["r²SCAN+rVV10 single point with band energies, 6 runs (24 atoms, 18 k-points): from 15 s (bands at 32 k-points) to 66 s (bands at 320 k-points) on 16 vCPUs (AMD EPYC), summing to 4.4 min.", "r²SCAN+rVV10 single point with band energies (24 atoms, 18 k-points, bands at 2 k-points): 23 s on 4 vCPUs (AMD EPYC).", "BoltzTraP2, band interpolation and Boltzmann transport (24 atoms, 8 bands, 721 irreducible k-points): 15 s on 4 vCPUs (AMD EPYC).", "Together these used 73 vCPU-minutes."]}}